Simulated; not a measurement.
{"formula": "CrPd3Au4", "space_group": "Immm", "property": "Mössbauer parameters", "of": {"nucleus": "197Au"}, "method": {"name": "r²SCAN", "program": "dft", "known_error": "Those of linear gold(I) were 11 to 38% too small, and those of square-planar gold(III) up to 1.9 mm/s off, most of all where the measured one is near zero. These runs use the DFT code's usual PAW data, as the ground state did."}, "notes": ["The hyperfine field rests on the calculated magnetic order, leaves out its orbital and dipolar parts, which can be as large, and isn't given as a value. It has hardly been tested at this nucleus, and may be several times off.", "Spin–orbit coupling is left out, which can move the gradients at and beside Au. In our tests it moved some heavy elements' by next to nothing, and Bi's in Bi₂Se₃ by over half.", "The gradients are those of the magnetic state, whose order, uneven filling of the orbitals or slight distortion can give a site a gradient or an asymmetry that the structure's symmetry forbids.", "The remaining notes are on the crystal's structure and ground state.", "r²SCAN puts the magnetic metals Cr, Fe and Co too low in energy beside many of their compounds, so one that has been made can seem unstable, most of all where that element is among its competing phases.", "r²SCAN can give a metal moments that are too large, or that the real one lacks, and can choose the wrong order."], "caution": "Some of these results are doubtful; see the notes after them.", "values": {"sites": {"Au1": {"isomer_shift_mm_per_s": null, "quadrupole_splitting_mm_per_s": 0.1, "Vzz_1e21_V_per_m2": 0.9, "asymmetry": 0.66, "Vzz_axis": "along c", "contact_hyperfine_field_T": null}, "Au2": {"isomer_shift_mm_per_s": null, "quadrupole_splitting_mm_per_s": -0.7, "Vzz_1e21_V_per_m2": -6.47, "asymmetry": 0.29, "Vzz_axis": "along a", "contact_hyperfine_field_T": null}}}, "structure": {"cell": {"a": 3.961, "b": 4.026, "c": 16.22}, "sites": [["Cr", "2a", 0, 0, 0], ["Pd", "2c", 0.5, 0.5, 0], ["Pd", "4j", 0.5, 0, 0.1209], ["Au", "4i", 0, 0, 0.2513], ["Au", "4j", 0.5, 0, 0.3802]], "relaxed_in": "r²SCAN", "starting_structure": "a guess, made by putting other elements into another crystal's structure, and relaxing or resizing it with learned potentials"}, "ground_state": {"method": "r²SCAN", "program": "dft", "energy_above_hull_meV_per_atom": 3, "magnetic_order": "antiferromagnetic"}, "notes_on_the_results": {"notes": ["The parameters are for atoms at rest. Velocities are for the γ ray of 77.3 keV. The splitting has the sign of eQVzz, for the ground level's tabulated quadrupole moment Q of +547 mb (Stone, IAEA, INDC(NDS)-0833, 2021). A site's number counts its element's sites in the structure's order.", "At Au1 the isomer shift comes out as −0.11 mm/s.", "At Au1, a coarser mesh of k-points changes the quadrupole splitting by 0.02 mm/s.", "At Au1 the calculation gives a contact hyperfine field of size 2.7 T.", "At Au2 the isomer shift comes out as +1.13 mm/s.", "At Au2 the calculation gives a contact hyperfine field of zero.", "By Löwdin's projections in the DFT code, Au1's d orbitals hold 9.76 electrons, and dxy + dx²−y² − (dxz + dyz)/2 − dz² is 0.00, with z along the axis of Vzz; Au2's d orbitals hold 9.72 electrons, and dxy + dx²−y² − (dxz + dyz)/2 − dz² is −0.01, with z along the axis of Vzz. These counts move charge from anions to cations, so they compare only between sites with like neighbours, and to about 0.03 electron. A positive imbalance makes Vzz more positive, but uneven p orbitals, which aren't counted, often outweigh it.", "The isomer shift is against a source in Pt, from the density at the nucleus by a straight line that is fitted to the measured shifts of 12 sites. It misses those by nearly a fifth of their range, so the shift isn't given as a value."]}, "run_times": {"this_property": ["r²SCAN single point with electric field gradients (16 atoms, 756 k-points, spin-polarised): 5.2 min on 16 vCPUs (Intel Xeon).", "r²SCAN single point with electric field gradients on a coarser k-mesh as a check (16 atoms, 324 k-points, spin-polarised): 3.7 min on 16 vCPUs (Intel Xeon).", "r²SCAN single point (16 atoms, 324 k-points, spin-polarised): 2.2 min on 16 vCPUs (AMD EPYC).", "Together these used 2.9 vCPU-hours."]}}